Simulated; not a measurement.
{"formula": "FePa(PO4)2", "space_group": "P-1", "property": "Bader charges", "method": {"name": "r²SCAN+U (U = 2.5 eV on Fe), with Bader's analysis of the density", "program": "our DFT code", "known_error": "In our tests on over 100 crystals, our DFT code's and VASP's mean charges of an element differed by 0.01 e in the median, and by about 0.3 e at most, in perchlorates, where our DFT code's match a calculation with all the electrons."}, "notes": ["A Bader charge is not an oxidation state: in a salt it's usually smaller, and in an alloy it also counts how the atoms share the space.", "Our own script averages the atoms' charges, and gives any maximum of the density on a bond between two like atoms of a non-metal or metalloid to those atoms.", "The values leave out spin–orbit coupling.", "The remaining notes are on the crystal's structure and ground state.", "Few compounds of Pa have been made, so a missing competing phase is likelier than usual.", "A partly filled 5f shell has several states in r²SCAN, and a calculation can end in one that is up to 0.1 eV per atom above the lowest, with another gap and another ranking of the magnetic orders. An order of the 5f electrons can distort a crystal far more here than it really does: in our tests it strained a cubic one by 3.5%.", "r²SCAN puts the filled 5f levels of protactinium too high and the empty ones too low, so the real gap may be much wider than r²SCAN's, as it was by 1.5 to 2 eV in our tests of three dioxides.", "r²SCAN+U can choose the wrong magnetic order, or give one to a crystal that really has none."], "caution": "The crystal's structure or ground state is in some doubt; see the notes after the results.", "structure": {"cell": {"a": 5.122, "b": 5.126, "c": 6.69, "alpha": 89.03, "beta": 89.16, "gamma": 60.39}, "sites": [["Fe", "1a", 0, 0, 0], ["Pa", "1b", 0, 0, 0.5], ["P", "2i", 0.3343, 0.3354, 0.2893], ["O", "2i", 0.1581, 0.1847, 0.2186], ["O", "2i", 0.1854, 0.6642, 0.2192], ["O", "2i", 0.3322, 0.3304, 0.518], ["O", "2i", 0.3378, 0.8366, 0.7818]], "relaxed_in": "r²SCAN+U (U = 2.5 eV on Fe)", "starting_structure": "a calculated one from the Alexandria database"}, "values": {"mean_charges_e": {"Fe": 1.6, "Pa": 2.81, "P": 3.89, "O": -1.52}, "mean_basin_volumes_Å3": {"Fe": 10.0, "Pa": 17.1, "P": 2.7, "O": 14.6}}, "ground_state": {"method": "r²SCAN+U", "program": "our DFT code", "energy_above_hull_meV_per_atom": 72, "magnetic_order": "antiferromagnetic", "kind_of_order_is_decided_in_this_method": false}, "notes_on_the_results": {"notes": ["The basins leave out 2% of the cell, where the density is under 0.001 electrons per bohr³.", "The remaining notes are on the crystal's structure and ground state.", "The crystal's relaxation began in space group P-3m1 with 12 atoms in the primitive cell, and didn't keep that symmetry.", "The lowest calculated mixture of competing phases rests on the fitted energy of Fe, with which that metal's compounds are usually off by 0.1 eV for each of its atoms, and seldom by over 0.3. Alloys and other metal-rich compounds of Fe are left out in r²SCAN+U, and one of them might lower the mixture.", "The ground state's moments on protactinium are the spins alone, without the orbital moments that spin–orbit coupling brings. The real moments on protactinium, and their order, may be quite different, or they may vanish.", "The magnetic order is undecided, since the lowest states are too close to rank with confidence."]}, "run_times": {"this_property": ["Our DFT code, r²SCAN+U single point with Bader charges (24 atoms, 144 k-points, spin-polarised): 2.6 min on 16 vCPUs (Intel Xeon)."]}}